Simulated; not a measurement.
{"formula": "Ag2MgP2S6", "space_group": "C2/c", "property": "band gap under pressure", "method": {"name": "r²SCAN+rVV10, from cells of slightly less and more volume with the shape and atoms relaxed, at 0 K", "program": "dft", "known_error": "In our tests of r²SCAN on nine mostly stiff crystals without moments, the gap's dE/d ln V was on average 1.0 eV from the measured one and its dE/dP 7 meV per GPa, though a soft crystal's error per GPa can be many times that."}, "notes": ["Its molecules, chains or layers are only weakly bound to one another, so the modulus, and any slope per GPa, is rough.", "The remaining notes are on the crystal's structure and ground state.", "r²SCAN+rVV10 puts Cu's and Ag's filled d levels too high, so such a compound's gap is typically 0.6 to 1.1 eV too narrow, and can close."], "values": {"gap_slope_with_pressure_meV_per_GPa": 36.9, "gap_slope_with_log_volume_eV": -1.27, "least_direct_gap_slope_with_log_volume_eV": -1.42, "hydrostatic_bulk_modulus_GPa": 34.5}, "structure": {"cell": {"a": 6.327, "b": 10.947, "c": 13.342, "beta": 98.81}, "sites": [["Ag", "8f", 0.0412, 0.0821, 0.3651], ["Mg", "4e", 0, 0.4176, 0.25], ["P", "8f", 0.0302, 0.2507, 0.835], ["S", "8f", 0.0648, 0.4168, 0.6198], ["S", "8f", 0.1483, 0.1125, 0.618], ["S", "8f", 0.1508, 0.2768, 0.1226]], "relaxed_in": "r²SCAN+rVV10", "starting_structure": "a calculated one from the Alexandria database"}, "ground_state": {"method": "r²SCAN+rVV10", "program": "dft", "energy_above_hull_meV_per_atom": 0, "band_gap_eV": 2.9, "magnetic_order": "none"}, "notes_on_the_results": {"notes": ["With 2% less and more volume (steps of 0.02 in ln V), and the shape and atoms relaxed, the pressure changes by +0.76 and −0.62 GPa, which is a bulk modulus of 34.5 GPa. Each 1% of volume changes a by 0.16%, b by 0.15% and c by 0.69%, and the angles too.", "The r²SCAN+rVV10 gap changes by +24 meV when squeezed and by −27 meV when stretched, so dE/d ln V is −1.27 eV and dE/dP is 36.9 meV per GPa.", "The least direct gap changes by +28 meV when squeezed and by −29 meV when stretched, so its dE/d ln V is −1.42 eV and its dE/dP is 41.1 meV per GPa."]}, "run_times": {"this_property": ["r²SCAN+rVV10 relaxation in a fixed cell, 9 runs (22 atoms, 108 k-points): from 15 s (1 step) to 44 s (6 steps) on 16 vCPUs (AMD EPYC), summing to 4.1 min.", "r²SCAN+rVV10 single point with band energies, 3 runs (22 atoms, 32 k-points, bands at 35 k-points): 11 to 12 s each on 16 vCPUs (AMD EPYC), summing to 35 s.", "Together these used 74 vCPU-minutes."]}}